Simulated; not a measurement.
{"formula": "C20H26CuN4O8", "space_group": "P-1", "property": "electric field gradients and quadrupole couplings", "method": {"name": "r²SCAN+rVV10", "program": "dft", "known_error": "In our tests on 74 crystals, none a known magnet or with a U, 83 quadrupole couplings lay typically 10% from the measured ones, but small ones can be far off, and in four salts with nearly degenerate d orbitals Fe's Mössbauer splittings were mostly 1.6 to 3 times too large."}, "notes": ["The gradients are for atoms at rest. Vzz is the tensor's principal value of largest size. A coupling is the size of eQVzz/h, for the isotope's tabulated quadrupole moment Q (Stone, IAEA, INDC(NDS)-0833, 2021). A site's number counts its element's sites in the structure's order.", "The gradients are those of the magnetic state, whose order, uneven filling of the orbitals or slight distortion can give a site a gradient or an asymmetry that the structure's symmetry forbids. Where it makes a site's atoms differ, the largest is given. An NQR line leaves out the hyperfine field of that order, which would split it.", "Our tests had no ²H, and no ¹⁴N in a molecule. Where water or a CH₃, NH₃ or NH₄ group turns, a measured coupling is an average, and can be far smaller.", "The remaining notes are on the crystal's structure and ground state.", "r²SCAN binds monovalent Cu in oxides too weakly against divalent Cu and the metal, by about 0.1 eV for each Cu atom in our test against measurement. So it makes Cu₂O unstable against CuO and Cu, though the real one is stable.", "Without a U, the gap in r²SCAN+rVV10 of a compound with moments on an open d shell can be several times too narrow.", "r²SCAN+rVV10 can choose the wrong magnetic order, or give one to a crystal that really has none."], "caution": "The crystal's structure or ground state is in some doubt; see the notes after the results.", "structure": {"cell": {"a": 6.056, "b": 7.027, "c": 13.034, "alpha": 89.88, "beta": 104.76, "gamma": 100.8}, "sites": [["N", "2i", 0.0201, 0.7588, 0.4639], ["N", "2i", 0.1995, 0.2237, 0.9662], ["H", "2i", 0.0656, 0.3662, 0.0451], ["H", "2i", 0.2139, 0.3092, 0.6861], ["H", "2i", 0.1248, 0.6782, 0.6163], ["H", "2i", 0.0873, 0.0595, 0.6585], ["H", "2i", 0.2082, 0.0378, 0.2644], ["H", "2i", 0.2347, 0.5726, 0.819], ["H", "2i", 0.306, 0.172, 0.5969], ["H", "2i", 0.233, 0.6712, 0.3763], ["H", "2i", 0.3292, 0.9096, 0.4355], ["H", "2i", 0.3106, 0.7639, 0.1777], ["H", "2i", 0.3285, 0.355, 0.3214], ["H", "2i", 0.3587, 0.7047, 0.5151], ["H", "2i", 0.4764, 0.3671, 0.9166], ["Cu", "1a", 0, 0, 0], ["C", "2i", 0.0237, 0.2837, 0.4427], ["C", "2i", 0.1569, 0.1922, 0.6246], ["C", "2i", 0.2484, 0.7612, 0.4471], ["C", "2i", 0.2777, 0.869, 0.8714], ["C", "2i", 0.3341, 0.7178, 0.8189], ["C", "2i", 0.3529, 0.0608, 0.2284], ["C", "2i", 0.3637, 0.2277, 0.9191], ["C", "2i", 0.4077, 0.0611, 0.8711], ["C", "2i", 0.409, 0.9104, 0.1788], ["C", "2i", 0.484, 0.2489, 0.2298], ["O", "2i", 0.1094, 0.8288, 0.9186], ["O", "2i", 0.1859, 0.4029, 0.0057], ["O", "2i", 0.2112, 0.2794, 0.4217], ["O", "2i", 0.4382, 0.4014, 0.2778]], "relaxed_in": "r²SCAN+rVV10", "starting_structure": "a measured one from the Crystallography Open Database"}, "values": {"sites": {"N1": {"Vzz_1e21_V_per_m2": -7.43, "asymmetry": 0.09, "isotope": "14N", "quadrupole_coupling_size_MHz": 3.67, "highest_NQR_line_MHz": 2.84}, "N2": {"Vzz_1e21_V_per_m2": 9.21, "asymmetry": 0.47, "isotope": "14N", "quadrupole_coupling_size_MHz": 4.55, "highest_NQR_line_MHz": 3.95}, "H1": {"Vzz_1e21_V_per_m2": 3.0, "asymmetry": 0.23, "isotope": "2H", "quadrupole_coupling_size_MHz": 0.208, "highest_NQR_line_MHz": 0.168}, "H2": {"Vzz_1e21_V_per_m2": 2.74, "asymmetry": 0.08, "isotope": "2H", "quadrupole_coupling_size_MHz": 0.189, "highest_NQR_line_MHz": 0.146}, "H3": {"Vzz_1e21_V_per_m2": 2.52, "asymmetry": 0.08, "isotope": "2H", "quadrupole_coupling_size_MHz": 0.174, "highest_NQR_line_MHz": 0.134}, "H4": {"Vzz_1e21_V_per_m2": 2.76, "asymmetry": 0.06, "isotope": "2H", "quadrupole_coupling_size_MHz": 0.191, "highest_NQR_line_MHz": 0.146}, "H5": {"Vzz_1e21_V_per_m2": 2.96, "asymmetry": 0.09, "isotope": "2H", "quadrupole_coupling_size_MHz": 0.205, "highest_NQR_line_MHz": 0.158}, "H6": {"Vzz_1e21_V_per_m2": 2.94, "asymmetry": 0.08, "isotope": "2H", "quadrupole_coupling_size_MHz": 0.203, "highest_NQR_line_MHz": 0.156}, "H7": {"Vzz_1e21_V_per_m2": 2.81, "asymmetry": 0.05, "isotope": "2H", "quadrupole_coupling_size_MHz": 0.194, "highest_NQR_line_MHz": 0.148}, "H8": {"Vzz_1e21_V_per_m2": 2.73, "asymmetry": 0.08, "isotope": "2H", "quadrupole_coupling_size_MHz": 0.188, "highest_NQR_line_MHz": 0.145}, "H9": {"Vzz_1e21_V_per_m2": 2.69, "asymmetry": 0.07, "isotope": "2H", "quadrupole_coupling_size_MHz": 0.186, "highest_NQR_line_MHz": 0.142}, "H10": {"Vzz_1e21_V_per_m2": 2.83, "asymmetry": 0.07, "isotope": "2H", "quadrupole_coupling_size_MHz": 0.195, "highest_NQR_line_MHz": 0.15}, "H11": {"Vzz_1e21_V_per_m2": 2.96, "asymmetry": 0.16, "isotope": "2H", "quadrupole_coupling_size_MHz": 0.205, "highest_NQR_line_MHz": 0.162}, "H12": {"Vzz_1e21_V_per_m2": 2.73, "asymmetry": 0.07, "isotope": "2H", "quadrupole_coupling_size_MHz": 0.189, "highest_NQR_line_MHz": 0.145}, "H13": {"Vzz_1e21_V_per_m2": 2.62, "asymmetry": 0.08, "isotope": "2H", "quadrupole_coupling_size_MHz": 0.181, "highest_NQR_line_MHz": 0.139}, "Cu": {"Vzz_1e21_V_per_m2": 4.37, "asymmetry": 0.77, "Vzz_axis": "at 14° to its shortest bond (to O)", "isotope": "63Cu", "quadrupole_coupling_size_MHz": 23.2, "highest_NQR_line_MHz": 12.7}, "C1": {"Vzz_1e21_V_per_m2": 3.44, "asymmetry": 0.57}, "C2": {"Vzz_1e21_V_per_m2": 3.26, "asymmetry": 0.15}, "C3": {"Vzz_1e21_V_per_m2": 3.27, "asymmetry": 0.14}, "C4": {"Vzz_1e21_V_per_m2": -3.02, "asymmetry": 0.69}, "C5": {"Vzz_1e21_V_per_m2": 0.81, "asymmetry": 0.56}, "C6": {"Vzz_1e21_V_per_m2": 1.3, "asymmetry": 0.51}, "C7": {"Vzz_1e21_V_per_m2": 2.95, "asymmetry": 0.59}, "C8": {"Vzz_1e21_V_per_m2": -0.87, "asymmetry": 0.69}, "C9": {"Vzz_1e21_V_per_m2": 3.1, "asymmetry": 0.23}, "C10": {"Vzz_1e21_V_per_m2": -3.68, "asymmetry": 0.22}, "O1": {"Vzz_1e21_V_per_m2": 12.7, "asymmetry": 0.18, "isotope": "17O", "quadrupole_coupling_size_MHz": 7.89, "highest_NQR_line_MHz": 2.35}, "O2": {"Vzz_1e21_V_per_m2": 21.4, "asymmetry": 0.74, "isotope": "17O", "quadrupole_coupling_size_MHz": 13.3, "highest_NQR_line_MHz": 3.66}, "O3": {"Vzz_1e21_V_per_m2": -13.2, "asymmetry": 0.51, "isotope": "17O", "quadrupole_coupling_size_MHz": 8.16, "highest_NQR_line_MHz": 2.34}, "O4": {"Vzz_1e21_V_per_m2": 14.5, "asymmetry": 0.59, "isotope": "17O", "quadrupole_coupling_size_MHz": 8.97, "highest_NQR_line_MHz": 2.54}}}, "ground_state": {"method": "r²SCAN+rVV10", "program": "dft", "energy_above_hull_meV_per_atom": 241, "magnetic_order": "antiferromagnetic"}, "notes_on_the_results": {"notes": ["By Löwdin's projections, Cu's d orbitals hold 9.32 electrons, and dxy + dx²−y² − (dxz + dyz)/2 − dz² is +0.27, with z along the axis of Vzz. These counts move charge from anions to cations, so they compare only between sites with like neighbours, and to about 0.03 electron. A positive imbalance makes Vzz more positive, but uneven p orbitals, which aren't counted, often outweigh it.", "The remaining notes are on the crystal's structure and ground state.", "The crystal's relaxation moved far from the starting structure.", "Its volume ends 8% smaller than in the measured structure from which it began. The calculation leaves out thermal and zero-point expansion."]}, "run_times": {"this_property": ["r²SCAN+rVV10 single point with electric field gradients (118 atoms, 48 k-points, spin-polarised): 2.3 min on 16 vCPUs (AMD EPYC).", "r²SCAN+rVV10 single point (118 atoms, 48 k-points, spin-polarised): 3.3 min on 16 vCPUs (AMD EPYC).", "Together these used 89 vCPU-minutes."]}}